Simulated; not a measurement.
{"formula": "CoNiRhPt", "space_group": "I-4m2", "property": "band gap", "method": {"name": "HSE06, without phonons or spin–orbit coupling", "program": "dft", "known_error": "In our tests HSE06 closed several narrow gaps, of up to 0.3 eV, and an optical one of 0.75 eV. A zero can also be false where the real crystal has a lower symmetry."}, "notes": ["The remaining notes are on the crystal's structure and ground state.", "The magnetic orders were compared without spin–orbit coupling, which is strong on Rh, and can change which is lowest.", "r²SCAN can give a metal moments that are too large, or that the real one lacks, and can choose the wrong order."], "values": {"band_gap_eV": 0.0}, "structure": {"cell": {"a": 3.839, "c": 7.022}, "sites": [["Co", "2a", 0, 0, 0], ["Ni", "2b", 0, 0, 0.5], ["Rh", "2c", 0, 0.5, 0.25], ["Pt", "2d", 0, 0.5, 0.75]], "relaxed_in": "r²SCAN", "starting_structure": "a calculated one from the Alexandria database"}, "ground_state": {"method": "r²SCAN", "program": "dft", "energy_above_hull_meV_per_atom": 0, "band_gap_eV": 0.0, "band_gap_with_spin_orbit_eV": 0.0, "magnetic_order": "ferromagnetic"}, "notes_on_the_results": {"notes": ["Neither spin has a gap at the Fermi level in HSE06."]}, "run_times": {"this_property": ["HSE06 single point with band energies (4 atoms, 7×7×7 k-mesh, bands at 11 k-points, spin-polarised): 30 s on 16 vCPUs (AMD EPYC).", "HSE06 single point (4 atoms, 7×7×7 k-mesh, spin-polarised): 21 s on 16 vCPUs (AMD EPYC).", "Together these used 14 vCPU-minutes."]}}